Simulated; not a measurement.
{"formula": "Ni(O2)2F2", "space_group": "Pca2_1", "property": "surface energy and band edges", "of": {"face": "(0 1 0)", "termination": "half a plane of O, with O at 0.32 Å, F at 0.44 Å, Ni at 1.49 Å, O at 2.00 Å, OF at 2.28 Å, OF at 2.46 Å, O at 2.73 Å, Ni at 3.24 Å, F at 4.29 Å, O at 4.41 Å, 2 O at 4.77 Å and O at 5.12 Å beneath it as cut"}, "method": {"name": "r²SCAN+rVV10 on a slab, with HSE06 for the band edges that are marked so", "program": "dft", "known_error": "Magnets with a gap are untested, and on ten faces of other crystals ionisation energies were on average 0.8 eV too low in r²SCAN and 0.4 eV off in HSE06, and up to 1.7 and 1.1 too low."}, "notes": ["The slab was started in the crystal's magnetic order, and no other was tried at the face.", "Layers, chains or molecules can stay where the learned potential left them, with forces under the limit, so the outer atoms' moves are unsure.", "The moments are sizes, for each element's outermost atoms, however deep those lie. Each is within a sphere whose radius is about 0.4 of its atom's shortest bond, so a change in that bond at the face changes the value by that alone.", "The cut leaves half of one plane on each side, and a face that ends in a whole plane can have very different values.", "The cut breaks no bond between nearest neighbours.", "The slab's atoms weren't shaken in DFT, so any distortion that orders the orbitals at the face may have been missed. In our tests with a U on six faces whose ions have a choice of orbitals, shaking lowered two surface energies, by 12 and 23%.", "The slab is bare and stoichiometric. A learned potential (PET-OMat) chose its cut and starting positions, from which r²SCAN+rVV10 relaxed it, with its middle held. A reconstruction may have been missed.", "The remaining notes are on the crystal's structure and ground state.", "Without a U, the gap in r²SCAN+rVV10 of a compound with moments on an open d shell can be several times too narrow.", "r²SCAN+rVV10 can choose the wrong magnetic order, or give one to a crystal that really has none."], "caution": "Some of these results are doubtful; see the notes after them.", "values": {"surface_energy_J_per_m2": 0.085, "ionisation_energy_eV": 7.17, "electron_affinity_eV": 5.61, "ionisation_energy_hse06_eV": 8.16, "electron_affinity_hse06_eV": 5.04, "gap_at_face_eV": 1.56, "tensile_surface_stress_averaged_over_directions_N_per_m": 0.1, "outer_atoms_move_out_from_slab_middle_A": {"O": 0.83}, "moment_within_spheres_of_topmost_atoms_μB": {"O": 0.58, "Ni": 1.39}, "their_moment_within_spheres_in_the_crystal_μB": {"O": 0.59, "Ni": 1.39}}, "structure": {"cell": {"a": 14.265, "b": 4.8, "c": 5.22}, "sites": [["Ni", "4a", 0.205, 0.3173, 0], ["O", "4a", 0.0512, 0.4846, 0.3078], ["O", "4a", 0.1098, 0.5766, 0.1616], ["O", "4a", 0.095, 1.0738, 0.8875], ["O", "4a", 0.081, 1.0071, 0.6669], ["F", "4a", 0.207, 0.0994, 0.3037], ["F", "4a", 0.1981, 0.5219, 0.6872]], "relaxed_in": "r²SCAN+rVV10", "starting_structure": "a calculated one from the Alexandria database", "slab": {"atoms": 168, "thickness_A": 28.8, "surface_cell": {"a": 5.22, "b": 14.26, "gamma": 90.0}}}, "ground_state": {"method": "r²SCAN+rVV10", "program": "dft", "energy_above_hull_meV_per_atom": 130, "magnetic_order": "antiferromagnetic"}, "notes_on_the_results": {"notes": ["Relaxing moves O atoms by up to 1.5 Å, so the values are of a face that has rearranged, and may no longer end as it was cut.", "The remaining notes are on the crystal's structure and ground state.", "The crystal's relaxation moved far from the starting structure."]}, "run_times": {"this_property": ["The learned potential PET-OMat, first guess at the structure, which DFT may not use (56 atoms): 24 s on 4 vCPUs (AMD EPYC).", "The learned potential PET-OMat, screening and relaxations of candidate slabs, 5 runs: from 7 s (at most 96 atoms) to 17 min (at most 200 atoms, 6 faces) on 16 vCPUs (Intel Xeon), summing to 37 min.", "r²SCAN+rVV10 relaxation in a fixed cell, 5 runs (spin-polarised, cell with vacuum): from 2.0 min (112 atoms, 8 k-points, 2 steps) to 14 min (168 atoms, 4 k-points, 16 steps) on 16 vCPUs (Intel Xeon), summing to 33 min.", "r²SCAN+rVV10 relaxation in a fixed cell (280 atoms, 4 k-points, spin-polarised, cell with vacuum, 7 steps): 10 min on 32 vCPUs (Intel Xeon).", "r²SCAN+rVV10 single point, 12 runs (spin-polarised): from 37 s (56 atoms, 6 k-points, cell with vacuum) to 10 min (280 atoms, 4 k-points, cell with vacuum) on 16 vCPUs (Intel Xeon), summing to 33 min.", "r²SCAN+rVV10 single point with band energies, 4 runs (spin-polarised): from 41 s (56 atoms, 18 k-points, bands at 1 k-point) to 35 min (280 atoms, 4 k-points, bands at 13 k-points, cell with vacuum) on 16 vCPUs (Intel Xeon), summing to 54 min.", "HSE06 single point with band energies (56 atoms, 8 k-points, bands at 1 k-point, spin-polarised): 2.6 min on 32 vCPUs (Intel Xeon).", "HSE06 single point, 2 runs (spin-polarised, cell with vacuum): 4.3 min (56 atoms, 6 k-points) and 7.9 min (112 atoms, 3 k-points) on 16 vCPUs (Intel Xeon).", "HSE06 single point (168 atoms, 3 k-points, spin-polarised, cell with vacuum): 22 min on 32 vCPUs (Intel Xeon).", "Together these used 64 vCPU-hours.", "These runs were for 3 cuts of its faces together."]}}